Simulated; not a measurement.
{"formula": "MgAg4Zn3", "space_group": "P4/mmm", "property": "optical response and colour of a metal", "method": {"name": "r²SCAN", "program": "dft", "known_error": "In our tests on 21 metals, its reflectance near 633 nm missed the measured one by 4 percentage points in the median, but by 19 to 28 in copper, TiN and AuAl₂, and in an earlier test by 38 in VN."}, "notes": ["The spectrum is that of independent particles, without local fields or spin–orbit coupling. The free electrons' damping isn't calculated, but taken as 0.1 eV. The transitions between bands are smeared by 0.1 eV, and their lifetimes, which would smooth peaks and dips, are left out.", "A reflectance is a flat surface's at normal incidence, and the colour is that of its mirror reflection in daylight. They and ε are means over polarisations. The film is free-standing and has that mean ε, and the sunlight is AM1.5G. The sphere is far smaller than the wavelength, and a value for a range is a mean over photon energy. The dip is the lowest clear local minimum from 390 to 750 nm, and its place is only rough.", "r²SCAN puts the filled d bands of Ag too high, so any transitions from them begin too low, in a true metal by some tenths of an eV.", "The lowest plasmon is taken as the first energy at which ε₁ rises through zero with an ε₂ under 2, or under 5 if that zero is sharp. The strongest peak of energy loss can lie far higher."], "values": {"unscreened_plasma_energy_of_free_electrons_eV": 8.89, "least_unscreened_plasma_energy_over_polarisations_eV": 8.69, "polarisation_of_plasmon_and_onset": "none, as they are those of the mean ε", "lowest_plasmon_eV": 7.52, "interband_onset_eV": null, "reflectance_percent": {"450 nm": 59, "550 nm": 56, "633 nm": 80, "650 nm": 86}, "permittivity_at_633_nm": {"ε1": -9.9, "ε2": 4.1}, "dip_in_reflectance": {"wavelength_nm": 540, "reflectance_percent": 56}, "interband_ε2": {"0.5 eV": 30, "0.75 eV": 7.4, "1 eV": 3.0, "1.25 eV": 1.6, "1.5 eV": 0.97, "2 eV": 3.8, "3 eV": 10, "5 eV": 2.9}, "plasmonic_quality_−ε1/ε2_at_633_nm": 2.4, "colour_CIELAB": {"L*": 82, "a*": 11, "b*": 1, "C*": 11}, "sunlight_absorbed_by_an_opaque_piece_percent": 18, "daylight_through_a_10_nm_film_percent": 41, "width_of_hyperbolic_range_eV": 0.0, "absorption_of_a_small_sphere_in_water_um2_per_um3": {"400 to 700 nm": 21, "700 to 1350 nm": 0.64}, "mean_interband_ε2_from_800_to_2500_nm": 5.9}, "structure": {"cell": {"a": 4.439, "c": 6.503}, "sites": [["Mg", "1a", 0, 0, 0], ["Ag", "4i", 0, 0.5, 0.2589], ["Zn", "1b", 0, 0, 0.5], ["Zn", "1c", 0.5, 0.5, 0], ["Zn", "1d", 0.5, 0.5, 0.5]], "relaxed_in": "r²SCAN", "starting_structure": "a calculated one from the Alexandria database"}, "ground_state": {"method": "r²SCAN", "program": "dft", "energy_above_hull_meV_per_atom": 12, "magnetic_order": "none"}, "notes_on_the_results": {"notes": ["The free electrons' plasma energy is 8.89 eV (9.0 across c and 8.7 along c). With the transitions between bands, the lowest plasmon lies at 7.52 eV, where the mean ε₁ rises through zero and ε₂, with the free electrons' part, is 1.9. By axis, the lowest plasmons are: 7.51 eV across c and 7.54 eV along c.", "Up to 8 eV, the mean ε₂ of the transitions between bands has a local peak of 12 at 2.7 eV. It is already over 1 at 0.3 eV, the lowest energy that is looked at, so no onset is given. But it falls under 1 higher up. Counting only energies below 5 eV, it stays there longest from 1.48 eV, and that stretch ends at 1.75 eV. A clear window, in which it stays under 1 just above the plasmon, is looked for only where the plasmon lies under 5 eV.", "At 633 nm, depending on the polarisation, it reflects 83% across c and 75% along c, a contrast of 7 points by the unrounded values.", "Between 0.5 and 5 eV, a small sphere of it in water absorbs with its most prominent peak at 2.09 eV, where its cross-section for each volume is 28 μm² per μm³ and ε is −6.7 + 6.0i for the polarisation that absorbs most. By 5 eV that cross-section has risen further, to 167. The sphere's plasmon needs ε₁ near −3.5 and a small ε₂."]}, "run_times": {"this_property": ["r²SCAN single point with independent-particle optics (8 atoms, 490 k-points, 245-point k-mesh for the optics, 102 bands, k·p interpolation between the k-points): 56 s on 4 vCPUs (AMD EPYC)."]}}